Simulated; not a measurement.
{"formula": "Zr2PtAuAl2", "space_group": "P-6m2", "property": "optical response and colour of a metal", "method": {"name": "r²SCAN", "program": "dft", "known_error": "In our tests on 21 metals, its reflectance near 633 nm missed the measured one by 4 percentage points in the median, but by 19 to 28 in copper, TiN and AuAl₂, and in an earlier test by 38 in VN."}, "notes": ["The spectrum is that of independent particles, without local fields or spin–orbit coupling. The free electrons' damping isn't calculated, but taken as 0.1 eV. The transitions between bands are smeared by 0.1 eV, and their lifetimes, which would smooth peaks and dips, are left out.", "A reflectance is a flat surface's at normal incidence, and the colour is that of its mirror reflection in daylight. They and ε are means over polarisations. The film is free-standing and has that mean ε, and the sunlight is AM1.5G. The sphere is far smaller than the wavelength, and a value for a range is a mean over photon energy.", "These are the figures of the magnetic order that is given, and can change much with that order. The plasma energy and colour can be far off if the moments are false.", "The lowest plasmon is taken as the first energy at which ε₁ rises through zero with an ε₂ under 2, or under 5 if that zero is sharp. The strongest peak of energy loss can lie far higher. Over 8 eV ε₁ often grazes zero, so the plasmon can be many eV wide, and another zero could have counted. Its energy hasn't been tested against measurement.", "The remaining notes are on the crystal's structure and ground state.", "r²SCAN can give a metal moments that are too large, or that the real one lacks, and can choose the wrong order."], "caution": "The crystal's structure or ground state is in some doubt; see the notes after the results.", "structure": {"cell": {"a": 4.435, "c": 6.334}, "sites": [["Zr", "2g", 0, 0, 0.2417], ["Pt", "1c", "1/3", "2/3", 0], ["Au", "1f", "2/3", "1/3", 0.5], ["Al", "1d", "1/3", "2/3", 0.5], ["Al", "1e", "2/3", "1/3", 0]], "relaxed_in": "r²SCAN", "starting_structure": "a calculated one from the Open Quantum Materials Database"}, "values": {"unscreened_plasma_energy_of_free_electrons_eV": 4.15, "least_unscreened_plasma_energy_over_polarisations_eV": 3.63, "polarisation_of_plasmon_and_onset": "along c", "lowest_plasmon_eV": 15.05, "interband_onset_eV": null, "reflectance_percent": {"450 nm": 53, "550 nm": 52, "633 nm": 53, "650 nm": 52}, "permittivity_at_633_nm": {"ε1": 5.2, "ε2": 23}, "interband_ε2": {"0.5 eV": 35, "0.75 eV": 25, "1 eV": 20, "1.25 eV": 19, "1.5 eV": 19, "2 eV": 23, "3 eV": 12, "5 eV": 9.9}, "colour_CIELAB": {"L*": 78, "a*": 0, "b*": 0, "C*": 0}, "sunlight_absorbed_by_an_opaque_piece_percent": 46, "daylight_through_a_10_nm_film_percent": 22, "width_of_hyperbolic_range_eV": 0.0, "absorption_of_a_small_sphere_in_water_um2_per_um3": {"400 to 700 nm": 15, "700 to 1350 nm": 5.7}, "mean_interband_ε2_from_800_to_2500_nm": 22}, "ground_state": {"method": "r²SCAN", "program": "dft", "energy_above_hull_meV_per_atom": 110, "magnetic_order": "ferromagnetic", "kind_of_order_is_decided_in_this_method": false}, "notes_on_the_results": {"notes": ["The free electrons' plasma energy is 4.15 eV (3.6 across c and 5.0 along c). The plasmon is given for light polarised along c, where the crystal conducts best. That polarisation's ε₁ first rises through zero at 1.39 eV, but with an ε₂ of 15 that is too damped to count as a plasmon. The lowest zero that is sharp, or has little loss, is the plasmon at 15.05 eV.", "Up to 8 eV, the mean ε₂ of the transitions between bands has a local peak of 12 at 5.6 eV. For light polarised along c, the ε₂ of the transitions between bands is already over 1 at 0.3 eV, the lowest energy that is looked at, so no onset is given. A clear window, in which it stays under 1 just above the plasmon, is looked for only where the plasmon lies under 5 eV.", "At 633 nm, depending on the polarisation, it reflects 52% across c and 55% along c, a contrast of 3 points.", "Between 0.5 and 5 eV, a small sphere of it in water absorbs with its most prominent peak at 3.88 eV, where its cross-section for each volume is 40 μm² per μm³ and ε is −1.8 + 6.7i for the polarisation that absorbs most. The sphere's plasmon needs ε₁ near −3.5 and a small ε₂.", "From 3.24 eV to 4.00 eV, ε₁ is negative for one polarisation and positive for another, and that is the widest of several such stretches. But to count as hyperbolic it has to be larger in size than ε₂ in both, and no such range is 0.05 eV wide. Within that stretch it comes nearest at 3.84 eV, where ε is 2.7 + 8.5i across c and −2.3 + 7.1i along c.", "The remaining notes are on the crystal's structure and ground state.", "The magnetic order is undecided, since the lowest states are too close to rank with confidence."]}, "run_times": {"this_property": ["r²SCAN single point with independent-particle optics (6 atoms, 1,152 k-points, 83 bands, k·p interpolation between the k-points, spin-polarised): 3.2 min on 4 vCPUs (Intel Xeon)."]}}